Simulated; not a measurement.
{"formula": "Cd8Te7Se", "space_group": "F-43m", "property": "barrier to an ion's migration", "of": {"ion": "Cd", "charge": 2, "mechanism": "vacancy", "path": "the easiest"}, "method": {"name": "r²SCAN+rVV10 in a supercell, on paths from nudged elastic bands in the learned potential PET-MAD", "program": "The DFT code, with UPET 0.3.1 and ASE 3.30 for the paths", "known_error": "For doubly charged ions in crystals without moments we have compared only four barriers with measurements, which plain r²SCAN missed by 0.1 to 0.3 eV, three of them too low."}, "notes": ["The barrier is the least energy, above the lowest form of one isolated vacancy, at which the hops that were found join into an endless path. The energy to make the vacancy, its binding to other defects, and zero-point motion are left out.", "The supercell has 64 atoms and repeats every 12.9 Å, with the crystal's lattice held. The vacancy is made by removing Cd²⁺, against a uniform background charge, so no polaron goes with it.", "The potential's own values and the size corrections come from structures that the learned potential PET-MAD relaxed and DFT didn't. The potential was trained on r²SCAN, and has no notion of charge.", "Each energy has its own size correction, for the strain between the defect and its periodic copies, which the potential finds in a cell of 256 atoms. By a sum over point charges, the charge's interaction with its copies makes the barrier too high by about 0.5 eV divided by the static permittivity, which wasn't calculated.", "An element's sites are numbered in the order in which the structure lists them.", "Fixed settings of the search for hops, unless a run says otherwise: BFGS relaxes the defect's forms to 0.015 eV/Å or for 150 steps, whichever comes first. A band starts with 5 to 9 images between its ends, and has springs of 1 eV/Å² and the improved tangent. FIRE moves it to 0.3 eV/Å or for 25 steps, and then, with its top image climbing and looser limits for the others, to 0.04 eV/Å or for 80 steps. A band that passes a resting place is split there. A top image that hasn't settled is then moved on its own, by BFGS. A hop is given up if its ends relax to other places, if over 0.12 eV/Å is left on its top image, or if an atom jumps over 2.2 Å between images. In a larger cell BFGS relaxes each form and saddle to 0.01 eV/Å or for 110 steps, with a saddle kept from moving along its band. Any band still running 120 minutes into the search is stopped, and so is any relaxation at 180 minutes.", "Fixed settings of DFT's correction of a hop: it takes up to 10 quasi-Newton steps, which start from the potential's force constants and move no atom over 0.2 Å. They end once the next is predicted to change the energy by under 0.02 eV, or 0.06 after the last that is allowed, and that change is added. A saddle whose first forces reach 0.15 eV/Å (rms) is also tested by a step off it, if any step is left.", "The values leave out spin–orbit coupling.", "The remaining notes are on the crystal's structure and ground state.", "Without spin–orbit coupling, a narrow gap in r²SCAN+rVV10 of a compound of Sb, Te, Hg or Tl can be too wide as well as too narrow.", "With spin–orbit coupling a gap in r²SCAN+rVV10 is usually too narrow, so it needn't be nearer the real one than the gap without."], "caution": "Some of these results are doubtful; see the notes after them.", "structure": {"cell": {"a": 12.931}, "sites": [["Cd", "16e", 0.1254, 0.1254, 0.1254], ["Cd", "16e", 0.6201, 0.6201, 0.6201], ["Te", "4a", 0, 0, 0], ["Te", "24g", 0.5011, 0.25, 0.25], ["Se", "4b", 0.5, 0.5, 0.5]], "relaxed_in": "r²SCAN+rVV10", "starting_structure": "an ordered model of a disordered alloy, made by putting other elements into a structure from the Materials Project or the Crystallography Open Database and relaxing it with the learned potential PET-OMat"}, "values": {"barrier_eV": 0.89, "path_crosses_the_crystal": "in all three directions", "hops_calculated_in_DFT": [{"between": "Cd2 and Cd2", "length_Å": 4.39, "direction": "along ⟨110⟩", "saddle_above_the_lowest_form_eV": 0.82}, {"between": "Cd2 and Cd2", "length_Å": 4.75, "direction": "along ⟨110⟩", "saddle_above_the_lowest_form_eV": 0.89}, {"between": "Cd1 and Cd1", "length_Å": 4.56, "direction": "along ⟨110⟩", "saddle_above_the_lowest_form_eV": 0.89}, {"between": "Cd2 and Cd1", "length_Å": 4.57, "direction": "along ⟨110⟩", "saddle_above_the_lowest_form_eV": 1.01}, {"between": "Cd1 and Cd1", "length_Å": 4.59, "direction": "along ⟨110⟩", "saddle_above_the_lowest_form_eV": 1.02}], "energy_above_the_lowest_form_eV": {"Cd2": 0.0, "Cd1": 0.02}, "neighbours_of_the_moving_ion": {"at_the_limiting_saddle": "3 Te at 2.72 to 2.92 Å, 2 more Te at 3.39 Å and 2 Cd at 3.72 Å", "nearest_other_atom_there": "Te at 4.10 Å", "nearest_Te_there_had_they_not_moved": "2.43 to 3.01 Å", "nearest_Te_when_it_is_on_its_lattice_site": "3 at 2.83 Å"}, "size_correction_in_the_barrier_eV": -0.04, "by_the_learned_potential_alone": {"barrier_eV": 0.98, "energies_along_the_limiting_hop_without_size_correction_eV": [0.05, 0.25, 0.65, 0.97, 1.03, 0.97, 0.84, 0.65, 0.44, 0.18, 0.05], "limiting_hop_bows_by_Å": 0.9}}, "ground_state": {"method": "r²SCAN+rVV10", "program": "dft", "energy_above_hull_meV_per_atom": 7, "magnetic_order": "none"}, "notes_on_the_results": {"notes": ["As the potential relaxes it, without DFT, the vacancy is lowest at Cd1. It is 0.04 eV higher at Cd2.", "For the lowest vacancy, the other form and 3 of the other saddles, DFT's energy is that of a structure which the potential relaxed and DFT didn't, since DFT's forces on it were already small.", "On the potential's vacancy and saddle, r²SCAN+rVV10 found forces of 0.04 eV/Å (rms). Relaxing the saddle in r²SCAN+rVV10 moved atoms by up to 0.14 Å. That took 1 step for the saddle.", "In the supercell the potential has 1.03 eV for the saddle that limits its own easiest path, and on the same structures, with no atom moved, a second potential, PET-OMat, has 0.98 eV.", "The search follows a limited number of forms and hops, and can miss a lower path. Of 7 candidate hops, 5 were followed to a saddle.", "The remaining notes are on the crystal's structure and ground state.", "The ground state's band edges weren't searched for again with spin–orbit coupling, so its gap with that may be too wide."]}, "run_times": {"this_property": ["The learned potential PET-MAD, relaxations and nudged elastic bands for a vacancy's hops (63 atoms, at least 5 paths, minima and saddles relaxed again with 255 atoms): 3.2 min on 16 vCPUs (AMD EPYC).", "The learned potential PET-MAD, finite-difference Hessian to precondition DFT's steps, 7 runs (63 atoms): 47 to 61 s each on 4 vCPUs (AMD EPYC), summing to 6.3 min.", "r²SCAN+rVV10 single point, 9 runs (63 atoms, 4 k-points, charged cell): 23 to 47 s each on 16 vCPUs (AMD EPYC), summing to 4.9 min.", "Together these used 2.6 vCPU-hours."]}}